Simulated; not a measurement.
{"material": "Si/Si₀.₈₇₅Ge₀.₁₂₅ on Si₀.₆₅₆₂₅Ge₀.₃₄₃₇₅(001)", "family": "junctions of silicon, germanium and tin", "design": {"substrate": "Si0.65625Ge0.34375", "face": "001", "first": "Si", "second": "Si0.875Ge0.125"}, "junction": "Si/Si₀.₈₇₅Ge₀.₁₂₅ on Si₀.₆₅₆₂₅Ge₀.₃₄₃₇₅(001)", "substrate": "Si0.65625Ge0.34375", "face": "001", "method": "VASP. Each layer is strained to the substrate's lattice and relaxed in r²SCAN+rVV10. Its band edges are HSE06's, plus the shift that spin–orbit coupling gives the valence edge in r²SCAN. A superlattice of the two, relaxed in r²SCAN, lines them up. An alloy's conduction edge is the centre of its lowest unfolded valley. Its valence edge comes from the centre of its cell's three top levels, split again by the standard three-band formula, with its parents' calculated splitting under this strain and the cell's own strength of spin–orbit coupling.", "check_against_measurements": {"summary": "Against 19 measured junctions on (001), the barrier for holes missed by 0.10 eV on average, which passed narrowly. Most were measured by only one laboratory each, 17 have pure silicon as one side, and only three differ in tin, by up to 10%. The four barriers for electrons all join silicon to alloys with at most 35% germanium, so those in germanium-rich or tin alloys are unchecked, as are junctions of germanium with its tin alloys, the (110) face and the gaps.", "properties": {"barrier for holes": {"bar": "met", "least_change_taken_as_resolved": "0.2 eV"}, "barrier for electrons": {"bar": "missed, with only four measured junctions against the six needed, though those were 0.05 eV off on average", "least_change_taken_as_resolved": "0.2 eV"}}}, "limits": "The atoms are at rest and the interfaces abrupt. Each layer is taken as coherent and uniform, whether or not it could be grown so. This method's gaps are mostly too small, by up to about 0.3 eV in cubic III–V compounds, 0.5 in cubic II–VI ones and 0.9 in ZnO, so it can close a narrow gap that is really open. Against the centre of the top levels in cells of 256 atoms, in r²SCAN without spin–orbit coupling, an alloy's valence edge was mostly within 0.04 eV, but up to 0.12 too low in alloys of very unlike anions, whose highest, partly localised level lay up to 0.18 above it. The small cell also mixes the valleys, so the conduction edge can lie 0.3 eV above the cell's lowest level, and is then uncertain by about 0.1.", "definition": "A barrier is the step in energy that a carrier meets in passing from the first layer into the second, as the mean of the superlattice's two interfaces. For electrons it is the second layer's conduction edge less the first's, and for holes the first layer's valence edge less the second's.", "barriers_eV": {"HSE06": {"electrons": 0.097, "holes": -0.052}, "HSE06 with spin–orbit coupling": {"electrons": 0.097, "holes": -0.06}}, "alignment_as_calculated": "of type II, with electrons in the first layer and holes in the second, whose edges lie 0.84 eV apart, though its smaller barrier is near enough to zero for the method's error to change the type", "first_layer": {"material": "Si", "cell": "four atoms", "unstrained_a_by_Vegards_law_A": 5.432, "mean_strain_in_plane_percent": 1.38, "strain_along_growth_axis_percent": -1.06, "mean_tensile_stress_in_plane_GPa": 2.5, "mean_bond_lengths_A": {"Si–Si": 2.366}, "band_gap_eV": {"HSE06": 0.899, "HSE06 with spin–orbit coupling": 0.896}, "HSE06_valleys_above_conduction_edge_eV": {"Δ": [0.23, 0.23, 0.0], "X": [0.37, 0.37, 0.17], "L": [1.13, 1.13, 1.13, 1.13], "Γ": [2.24]}, "r2SCAN_splitting_of_top_two_valence_bands_eV": 0.164, "structure_before_relaxing": {"cell_A": [[3.894, 0.0, 0.0], [0.0, 3.894, 0.0], [0.0, 0.0, 5.362]], "symbols": ["Si", "Si", "Si", "Si"], "positions_A": [[0.0, 0.0, 0.67], [1.947, 0.0, 2.011], [1.947, 1.947, 3.352], [0.0, 1.947, 4.692]]}, "structure_after_relaxing": {"cell_A": [[3.894, 0.0, 0.0], [0.0, 3.894, 0.0], [0.0, 0.0, 5.374]], "symbols": ["Si", "Si", "Si", "Si"], "positions_A": [[-0.0, 0.0, 0.672], [1.947, -0.0, 2.015], [1.947, 1.947, 3.359], [0.0, 1.947, 4.702]]}}, "second_layer": {"material": "Si0.875Ge0.125", "cell": "one special quasirandom structure of 32 atoms", "unstrained_a_by_Vegards_law_A": 5.459, "mean_strain_in_plane_percent": 0.88, "strain_along_growth_axis_percent": -0.81, "mean_tensile_stress_in_plane_GPa": 1.7, "mean_bond_lengths_A": {"Ge–Ge": 2.436, "Si–Ge": 2.396, "Si–Si": 2.363}, "band_gap_eV": {"HSE06": 0.944, "HSE06 with spin–orbit coupling": 0.934}, "HSE06_valleys_above_conduction_edge_eV": {"Δ": [0.16, 0.16, 0.0], "X": [0.25, 0.28, 0.11], "L": [0.97, 0.96, 0.97, 0.96], "Γ": [2.18]}, "splitting_of_top_two_valence_bands_from_its_parents_under_this_strain_eV": 0.094, "small_cells_own_highest_level_above_the_valence_edge_eV": 0.005, "structure_before_relaxing": {"cell_A": [[7.788, 0.0, 0.0], [0.0, 7.788, 0.0], [0.0, 0.0, 10.829]], "symbols": ["Si", "Si", "Si", "Si", "Si", "Si", "Si", "Si", "Si", "Si", "Si", "Si", "Si", "Si", "Si", "Si", "Si", "Si", "Si", "Ge", "Si", "Ge", "Si", "Ge", "Si", "Si", "Si", "Si", "Si", "Si", "Ge", "Si"], "positions_A": [[0.0, 0.0, 0.677], [1.947, 0.0, 2.03], [1.947, 1.947, 3.384], [0.0, 1.947, 4.737], [0.0, 0.0, 6.091], [1.947, 0.0, 7.445], [1.947, 1.947, 8.798], [0.0, 1.947, 10.152], [0.0, 3.894, 0.677], [1.947, 3.894, 2.03], [1.947, 5.841, 3.384], [0.0, 5.841, 4.737], [0.0, 3.894, 6.091], [1.947, 3.894, 7.445], [1.947, 5.841, 8.798], [0.0, 5.841, 10.152], [3.894, 0.0, 0.677], [5.841, 0.0, 2.03], [5.841, 1.947, 3.384], [3.894, 1.947, 4.737], [3.894, 0.0, 6.091], [5.841, 0.0, 7.445], [5.841, 1.947, 8.798], [3.894, 1.947, 10.152], [3.894, 3.894, 0.677], [5.841, 3.894, 2.03], [5.841, 5.841, 3.384], [3.894, 5.841, 4.737], [3.894, 3.894, 6.091], [5.841, 3.894, 7.445], [5.841, 5.841, 8.798], [3.894, 5.841, 10.152]]}, "structure_after_relaxing": {"cell_A": [[7.788, 0.0, 0.0], [0.0, 7.788, 0.0], [0.0, 0.0, 10.83]], "symbols": ["Si", "Si", "Si", "Si", "Si", "Si", "Si", "Si", "Si", "Si", "Si", "Si", "Si", "Si", "Si", "Si", "Si", "Si", "Si", "Ge", "Si", "Ge", "Si", "Ge", "Si", "Si", "Si", "Si", "Si", "Si", "Ge", "Si"], "positions_A": [[0.004, -0.0, 0.675], [1.94, -0.004, 2.035], [1.923, 1.951, 3.359], [0.007, 1.95, 4.726], [0.028, -0.001, 6.061], [1.94, -0.007, 7.445], [1.923, 1.948, 8.778], [0.004, 1.951, 10.155], [0.007, 3.895, 0.681], [1.94, 3.898, 2.036], [1.943, 5.837, 3.386], [0.004, 5.837, 4.734], [0.004, 3.894, 6.082], [1.94, 3.9, 7.446], [1.943, 5.84, 8.805], [0.028, 5.838, 10.178], [3.89, -0.02, 0.702], [5.848, -0.007, 2.03], [5.865, 1.947, 3.364], [3.887, 1.95, 4.727], [3.866, -0.021, 6.087], [5.848, 0.018, 7.424], [5.865, 1.971, 8.798], [3.89, 1.951, 10.157], [3.887, 3.915, 0.707], [5.848, 3.902, 2.031], [5.845, 5.841, 3.391], [3.89, 5.837, 4.735], [3.89, 3.913, 6.108], [5.848, 3.877, 7.426], [5.844, 5.815, 8.827], [3.865, 5.838, 10.18]]}}, "superlattice_before_relaxing": {"cell_A": [[7.788, 0.0, 0.0], [0.0, 7.788, 0.0], [0.0, 0.0, 32.367]], "symbols": ["Si", "Si", "Si", "Si", "Si", "Si", "Si", "Si", "Si", "Si", "Si", "Si", "Si", "Si", "Si", "Si", "Si", "Si", "Si", "Si", "Si", "Si", "Si", "Si", "Si", "Si", "Si", "Si", "Si", "Si", "Si", "Si", "Si", "Si", "Si", "Si", "Si", "Si", "Si", "Si", "Si", "Si", "Si", "Si", "Si", "Si", "Si", "Si", "Si", "Si", "Si", "Si", "Si", "Si", "Si", "Si", "Si", "Si", "Si", "Si", "Si", "Si", "Si", "Si", "Si", "Si", "Si", "Ge", "Si", "Ge", "Si", "Ge", "Si", "Si", "Si", "Si", "Si", "Si", "Ge", "Si", "Si", "Si", "Si", "Si", "Si", "Si", "Si", "Si", "Si", "Si", "Si", "Ge", "Si", "Si", "Si", "Si"], "positions_A": [[0.0, 0.0, 0.672], [1.947, 0.0, 2.015], [1.947, 1.947, 3.359], [0.0, 1.947, 4.702], [0.0, 0.0, 6.046], [1.947, 0.0, 7.39], [1.947, 1.947, 8.733], [0.0, 1.947, 10.077], [0.0, 0.0, 11.42], [1.947, 0.0, 12.764], [1.947, 1.947, 14.107], [0.0, 1.947, 15.451], [0.0, 3.894, 0.672], [1.947, 3.894, 2.015], [1.947, 5.841, 3.359], [0.0, 5.841, 4.702], [0.0, 3.894, 6.046], [1.947, 3.894, 7.39], [1.947, 5.841, 8.733], [0.0, 5.841, 10.077], [0.0, 3.894, 11.42], [1.947, 3.894, 12.764], [1.947, 5.841, 14.107], [0.0, 5.841, 15.451], [3.894, 0.0, 0.672], [5.841, 0.0, 2.015], [5.841, 1.947, 3.359], [3.894, 1.947, 4.702], [3.894, 0.0, 6.046], [5.841, 0.0, 7.39], [5.841, 1.947, 8.733], [3.894, 1.947, 10.077], [3.894, 0.0, 11.42], [5.841, 0.0, 12.764], [5.841, 1.947, 14.107], [3.894, 1.947, 15.451], [3.894, 3.894, 0.672], [5.841, 3.894, 2.015], [5.841, 5.841, 3.359], [3.894, 5.841, 4.702], [3.894, 3.894, 6.046], [5.841, 3.894, 7.39], [5.841, 5.841, 8.733], [3.894, 5.841, 10.077], [3.894, 3.894, 11.42], [5.841, 3.894, 12.764], [5.841, 5.841, 14.107], [3.894, 5.841, 15.451], [0.004, 7.788, 16.798], [1.94, 7.785, 18.158], [1.923, 1.951, 19.481], [0.007, 1.95, 20.849], [0.028, 7.787, 22.183], [1.94, 7.781, 23.568], [1.923, 1.948, 24.901], [0.004, 1.951, 26.278], [0.007, 3.895, 16.803], [1.94, 3.898, 18.159], [1.943, 5.837, 19.508], [0.004, 5.837, 20.856], [0.004, 3.894, 22.204], [1.94, 3.9, 23.569], [1.943, 5.84, 24.928], [0.028, 5.838, 26.3], [3.89, 7.768, 16.824], [5.848, 7.781, 18.153], [5.865, 1.947, 19.486], [3.887, 1.95, 20.85], [3.866, 7.768, 22.209], [5.848, 0.018, 23.546], [5.865, 1.971, 24.92], [3.89, 1.951, 26.28], [3.887, 3.915, 16.83], [5.848, 3.902, 18.153], [5.845, 5.841, 19.513], [3.89, 5.837, 20.858], [3.89, 3.913, 22.23], [5.848, 3.877, 23.549], [5.844, 5.815, 24.95], [3.865, 5.838, 26.302], [0.004, 7.788, 27.627], [1.94, 7.785, 28.988], [1.923, 1.951, 30.311], [0.007, 1.95, 31.679], [0.007, 3.895, 27.633], [1.94, 3.898, 28.988], [1.943, 5.837, 30.338], [0.004, 5.837, 31.686], [3.89, 7.768, 27.654], [5.848, 7.781, 28.982], [5.865, 1.947, 30.316], [3.887, 1.95, 31.68], [3.887, 3.915, 27.66], [5.848, 3.902, 28.983], [5.845, 5.841, 30.343], [3.89, 5.837, 31.687]]}, "superlattice_after_relaxing": {"cell_A": [[7.788, 0.0, 0.0], [0.0, 7.788, 0.0], [0.0, 0.0, 32.367]], "symbols": ["Si", "Si", "Si", "Si", "Si", "Si", "Si", "Si", "Si", "Si", "Si", "Si", "Si", "Si", "Si", "Si", "Si", "Si", "Si", "Si", "Si", "Si", "Si", "Si", "Si", "Si", "Si", "Si", "Si", "Si", "Si", "Si", "Si", "Si", "Si", "Si", "Si", "Si", "Si", "Si", "Si", "Si", "Si", "Si", "Si", "Si", "Si", "Si", "Si", "Si", "Si", "Si", "Si", "Si", "Si", "Si", "Si", "Si", "Si", "Si", "Si", "Si", "Si", "Si", "Si", "Si", "Si", "Ge", "Si", "Ge", "Si", "Ge", "Si", "Si", "Si", "Si", "Si", "Si", "Ge", "Si", "Si", "Si", "Si", "Si", "Si", "Si", "Si", "Si", "Si", "Si", "Si", "Ge", "Si", "Si", "Si", "Si"], "positions_A": [[-0.001, 0.001, 0.666], [1.943, -0.003, 2.016], [1.947, 1.947, 3.357], [0.0, 1.947, 4.703], [-0.0, 0.002, 6.049], [1.947, 0.0, 7.392], [1.947, 1.947, 8.737], [-0.0, 1.947, 10.082], [0.0, -0.0, 11.426], [1.948, 0.001, 12.77], [1.949, 1.947, 14.118], [-0.001, 1.946, 15.46], [-0.001, 3.894, 0.665], [1.943, 3.898, 2.016], [1.944, 5.841, 3.363], [0.0, 5.841, 4.709], [-0.0, 3.893, 6.049], [1.947, 3.894, 7.393], [1.947, 5.841, 8.737], [-0.0, 5.841, 10.081], [0.0, 3.894, 11.426], [1.948, 3.893, 12.771], [1.949, 5.841, 14.113], [-0.001, 5.842, 15.45], [3.895, -0.024, 0.684], [5.845, -0.003, 2.017], [5.841, 1.947, 3.358], [3.894, 1.947, 4.702], [3.894, 0.001, 6.047], [5.841, 0.0, 7.392], [5.841, 1.947, 8.737], [3.894, 1.947, 10.08], [3.894, 0.001, 11.425], [5.84, 0.001, 12.77], [5.84, 1.947, 14.117], [3.895, 1.946, 15.462], [3.895, 3.918, 0.683], [5.845, 3.898, 2.017], [5.844, 5.841, 3.364], [3.894, 5.841, 4.704], [3.894, 3.894, 6.048], [5.841, 3.894, 7.393], [5.841, 5.841, 8.737], [3.894, 5.841, 10.081], [3.894, 3.893, 11.425], [5.84, 3.893, 12.77], [5.839, 5.841, 14.112], [3.895, 5.842, 15.461], [-0.001, 7.782, 16.799], [1.944, 7.782, 18.144], [1.923, 1.952, 19.465], [0.01, 1.951, 20.84], [0.03, 7.786, 22.175], [1.939, 7.781, 23.564], [1.923, 1.948, 24.898], [0.005, 1.952, 26.276], [-0.003, 3.9, 16.795], [1.944, 3.9, 18.135], [1.946, 5.835, 19.496], [0.004, 5.836, 20.845], [0.005, 3.895, 22.197], [1.94, 3.901, 23.565], [1.943, 5.84, 24.925], [0.03, 5.838, 26.3], [3.895, 7.786, 16.807], [5.844, 7.783, 18.15], [5.865, 1.947, 19.483], [3.884, 1.951, 20.842], [3.865, 7.767, 22.203], [5.848, 0.018, 23.541], [5.865, 1.972, 24.918], [3.889, 1.952, 26.279], [3.897, 3.896, 16.804], [5.845, 3.898, 18.149], [5.842, 5.841, 19.506], [3.89, 5.836, 20.852], [3.889, 3.913, 22.225], [5.849, 3.877, 23.544], [5.845, 5.814, 24.948], [3.864, 5.837, 26.303], [0.004, 7.789, 27.627], [1.939, 7.786, 28.989], [1.921, 1.945, 30.324], [-0.003, 1.946, 31.684], [0.01, 3.894, 27.635], [1.939, 3.897, 28.999], [1.941, 5.843, 30.345], [-0.001, 5.842, 31.692], [3.89, 7.769, 27.654], [5.849, 7.78, 28.979], [5.866, 1.947, 30.309], [3.897, 1.946, 31.684], [3.884, 3.914, 27.663], [5.849, 3.902, 28.981], [5.847, 5.842, 30.339], [3.895, 5.842, 31.683]]}, "run_times": ["r²SCAN+rVV10 relaxation of a strained layer in VASP, 2 runs (4 to 32 atoms): 59 to 708 s each on 16 vCPUs (AMD EPYC).", "r²SCAN and HSE06 levels of a strained layer in VASP, 2 runs (4 to 32 atoms): 20 to 935 s each on 16 vCPUs (AMD EPYC, Intel Xeon).", "r²SCAN levels of a strained layer, without and with spin–orbit coupling, in VASP, 2 runs (4 to 32 atoms): 27 to 270 s each on 16 vCPUs (AMD EPYC, Intel Xeon).", "r²SCAN relaxation of the superlattice in VASP (96 atoms): 351 s on 60 vCPUs (Intel Xeon)."]}